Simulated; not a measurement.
{"property": "adsorption energy", "adsorbate": "CF3", "adsorbate_name": "trifluoromethyl radical", "adsorbate_formula": "CF3", "surface": "bare monoclinic ZrO₂(-111)", "series": ["Adsorption of CFx on bare monoclinic ZrO₂(-111), changing the number of F", "Adsorption of CF3 on bare oxides, changing the oxide"], "definition": "The energy of the slab with one adsorbate, less those of the relaxed clean slab and the free adsorbate, so that a negative one means binding. It has no zero-point, thermal or spin–orbit term.", "method": "Plane-wave PAW DFT, with a dipole correction and Gaussian smearing of 0.01 eV, extrapolated to none. r²SCAN+rVV10 relaxed the slabs at a cutoff of 570 eV with the Γ point. rev-vdW-DF2, RPBE-D3, HSE06-D3 and ωB97M-V are self-consistent single points on those structures, at 510 eV (570 for ωB97M-V). D3 is the dftd3 library's, with zero damping for RPBE and Becke–Johnson damping for HSE06. The free adsorbate is in a box, at Γ. The DFT code's cutoffs are the middle of a smooth edge, and its single points have its search for lower electronic states. Its runs with the adsorbate are spin-polarised, with the total moment held.", "slab": "The slab was cut from the bulk crystal, with 3 trilayers, of which the lowest is held. Its back is bare and relaxed. Its cell has 72 O and 36 Zr, and one adsorbate on one side, which is 0.75 per nm².", "search": "The learned potential PET-MAD with D3 and another learned potential proposed poses from 208 starts and 48 further moves. DFT took a few steps in 10 trials, and went on to relax 4. The search was for the whole molecule, and didn't look for its reactions, whose products may lie much lower. Starts were put in contact, so a barrier may lie between the gas and a structure here.", "known_errors": "Against 25 measured energies of small molecules on bare MgO, TiO₂ and ZnO, r²SCAN+rVV10 passed our check. It missed them by 0.12 eV on average (20% of their mean), always binding too strongly, and changes between like cases by 0.08 eV (23%). The other methods' errors in the energies were 9% in rev-vdW-DF2, 17% in RPBE-D3, 24% in HSE06-D3 and 19% in ωB97M-V. None of those adsorbates had F, so this case counts as unchecked. In 76 adsorptions of molecules on silicon and, less often, its oxide and nitride, mostly weak ones, the mean differences from our values corrected to CCSD(T) were 8% (0.05 eV) for r²SCAN+rVV10, 10% for rev-vdW-DF2, 12% for ωB97M-V, 15% for RPBE-D3 and 17% for HSE06-D3. In 70 random cases, two searches that were at least as thorough as this one differed by over 0.05 eV in five (by up to 1.2 eV, or about 50%), and in a sixth only one of them found a minimum with the molecule whole. So a lower structure is missed in a few per cent or more. In 25 cases, 1.3 to 2 times the area moved the energy by 0.02 eV on average (1%), and 0.19 at most. In 27 cases on nine crystalline faces, a slab half as thick again moved it by 0.01 eV on average (1%) and 0.08 at most, but on rutile TiO₂(110) the thickness moved it by up to 0.3 eV (12%).", "adsorption_energy_eV": {"r²SCAN+rVV10": -1.57, "rev-vdW-DF2": -1.43, "RPBE-D3": -1.08, "HSE06-D3": -1.47, "ωB97M-V": -1.55}, "agreement": "The 5 functionals agree on the sign. They span 0.49 eV, or 31% of r²SCAN+rVV10's value.", "lower_product_from_another_start": {"about": "So in r²SCAN+rVV10 the whole adsorbate is at best metastable. The barrier to this wasn't calculated and may be high, and other products may lie lower.", "binding": "It is split into CF (bonded to the surface's O) and 2 × F (bonded to the surface's Zr). Within the adsorbate 2 C–F bonds opened. Within the slab 1 Zr–O bond opened.", "energy_from_the_same_zero_eV": {"r²SCAN+rVV10": -3.01, "rev-vdW-DF2": -2.78, "RPBE-D3": -2.51, "HSE06-D3": -2.73, "ωB97M-V": -3.1}}, "in_r²SCAN+rVV10": {"geometry": {"about": "A bond here is a distance within 0.4 Å of the sum of two covalent radii, or 0.3 Å with H.", "binding": "Its C is bonded to 1 O of the surface; 1 of its F is bonded to 1 Zr of the surface.", "bonds_to_the_surface": {"adsorbate C (which had bonds to 3 F) to surface O (which had bonds to 2 Zr)": {"ang": [1.29], "bond_index_ICOBI": [1.21]}, "adsorbate F (which had bonds to 1 C) to surface Zr (which had bonds to 6 O)": {"ang": [2.71], "bond_index_ICOBI": [0.09]}}, "height_of_its_lowest_F_over_the_outermost_O_ang": 0.87, "its_most_changed_bonds_free_and_adsorbed_ang": {"C–F": [[1.32, 1.398], [1.32, 1.376], [1.32, 1.334]]}, "angles_free_and_adsorbed_deg": {"at its bonded C": [[111.2, 111.2, 111.2], [104.7, 104.8, 107.0]]}, "largest_move_in_the_slab_but_for_H_ang": {"O": 0.33}, "shortest_distance_to_its_periodic_images_ang": 9.95}, "parts_of_the_energy_eV": {"straining_the_slab": 2.63, "straining_the_adsorbate": 0.36, "joining_the_two_in_those_shapes": -4.56}, "rVV10's_term_within_the_whole_eV": -0.26, "bader_charges_e": {"net_on_the_adsorbate's_atoms": 0.51, "at_its_closest_bonds_before_and_after": {"adsorbate C (which had bonds to 3 F)": [1.99, 2.52], "surface O (which had bonds to 2 Zr)": [-1.21, -1.33], "adsorbate F (which had bonds to 1 C)": [-0.66, -0.67], "surface Zr (which had bonds to 6 O)": [2.65, 2.66]}}, "dipole_of_the_free_adsorbate_debye": 0.27, "shift_of_the_vacuum_level_on_adsorption_eV": 0.12, "moments_muB": {"free_adsorbate": 1.0, "clean_slab": 0.0, "slab_with_the_adsorbate": 1.0, "of_which_on_the_adsorbate_by_hirshfeld": 0.0, "largest_on_an_atom_of_the_slab": {"Zr": 0.39}}, "vibrations": {"about": "Harmonic and unscaled. The slab is fixed but for atoms bonded to the adsorbate (unless 6.5 or more times as heavy as their partner), so some modes are partly the slab's. The zero-point change is with all of it fixed. The adsorbed list has only modes with over 12% of their kinetic energy on the adsorbate. Modes against the surface are rough, and those under 100 cm⁻¹ aren't listed.", "free_per_cm": [1230, 1227, 1079, 700, 505, 505], "adsorbed_per_cm": [1366, 1126, 997, 886, 660, 630, 603, 466, 427, 207, 184, 154], "change_of_zero_point_energy_on_adsorption_eV": 0.07}, "structure": {"about": "In Å, from the slab's nearest atom, with z along the outward normal.", "cell_ang": [[11.97, 0.0, 0.0], [-4.981, 11.115, 0.0], [0.0, 0.0, 26.0]], "adsorbate": ["C 0.34 0.69 1.03", "F -0.73 1.40 1.51", "F 0.83 -0.02 2.05", "F 1.32 1.65 0.77"], "nearest_atoms_of_the_slab": ["O 0.00 0.00 0.00", "Zr 1.52 3.02 -1.56", "O -0.44 2.46 -1.21", "O 3.46 2.64 -0.76", "Zr -1.88 0.86 -1.08", "O 1.96 1.02 -2.11", "O -2.83 2.79 -0.61", "Zr 1.06 -0.97 -1.76", "O 2.81 -0.98 -0.63", "Zr 4.03 0.61 -1.34", "O -0.75 -0.05 -2.56", "O 0.42 4.83 -1.23"]}}, "orbital_levels_from_the_vacuum_eV": {"about": "A thin slab's edges differ from a thick crystal's, and may be those of either face. An empty level within 1.2 eV of the vacuum is left out.", "r²SCAN+rVV10": {"clean_slab_over_the_whole_zone": {"highest_filled": -6.85, "lowest_empty": -2.74}, "free_adsorbate": {"highest_filled": -6.77, "lowest_empty": -2.92}, "with_the_adsorbate_on_the_mesh": {"highest_filled": -3.61, "lowest_empty": -2.85, "shares_of_those_on_the_adsorbate": [0.0, 0.0]}}, "HSE06": {"clean_slab_over_the_whole_zone": {"highest_filled": -7.54, "lowest_empty": -2.34}, "free_adsorbate": {"highest_filled": -7.68, "lowest_empty": -2.9}, "with_the_adsorbate_on_the_mesh": {"highest_filled": -3.76, "lowest_empty": -2.46, "shares_of_those_on_the_adsorbate": [0.0, 0.0]}}}, "runs_below": "They are those on the slab with its adsorbate, and any that ran out of memory. The references' had like inputs, and are left out with their warnings. The first steps were stopped after six on purpose, which the DFT code can call a failure.", "run_times": ["relaxations with a learned potential, and not DFT (112 atoms): 27 s on one shared H100.", "search for poses with the learned potential PET-MAD-S 1.6.0 and D3 (112 atoms): 1,376 s on 16 vCPUs (AMD EPYC).", "r²SCAN+rVV10 first steps from several poses in the DFT code, 3 runs (112 atoms): 659 to 789 s each on 8 vCPUs (AMD EPYC, Intel Xeon).", "r²SCAN+rVV10 relaxation, 3 runs (112 atoms): 125 to 1,697 s each on 8 vCPUs (AMD EPYC, Intel Xeon).", "r²SCAN+rVV10 forces at displaced structures, for vibrations, in the DFT code (112 atoms): 1,856 s on 8 vCPUs (AMD EPYC).", "r²SCAN+rVV10 single point, 3 runs (112 atoms): 255 to 1,401 s each on 8 vCPUs (Intel Xeon).", "rev-vdW-DF2 and RPBE single points, 2 runs (112 atoms): 173 to 555 s each on 8 vCPUs (AMD EPYC, Intel Xeon).", "HSE06 single point, 2 runs (112 atoms): 773 to 2,375 s each on 8 vCPUs (AMD EPYC, Intel Xeon).", "run in the DFT code that needed more memory, 2 runs: 1,595 to 2,041 s each on 8 vCPUs (Intel Xeon).", "ωB97M-V single point, 2 runs (112 atoms): 2,805 to 5,990 s each on 16 vCPUs (AMD EPYC, Intel Xeon)."]}